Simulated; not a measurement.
{"formula": "KLi2PaBr8", "space_group": "C2/m", "property": "effective masses", "method": {"name": "r²SCAN+rVV10 without spin–orbit coupling or phonons, as the bare bands' conductivity masses, averaged over each edge's carriers at 300 K", "program": "The DFT code and BoltzTraP2 26.3.1"}, "notes": ["A carrier's mass is the harmonic mean over directions.", "The distance to the next band is the least at one k-point, among the states within 0.1 eV of the edge.", "A density-of-states mass gives the effective density of states at 300 K, and can lie under the conductivity mass where a band isn't parabolic.", "Values are capped at 50 mₑ. A heavier mass is only rough, and the interpolation's noise can make it far too light.", "In reality an actinide's 5f bands are much changed by spin–orbit coupling and by correlation, which are left out, so the figures for any edge that is made of them are only a rough guide.", "Coordinates of k are in the reciprocal axes of the conventional cell.", "The remaining notes are on the crystal's structure and ground state.", "Few compounds of Pa have been made, so a missing competing phase is likelier than usual.", "Where empty 5f levels set the gap, that in r²SCAN+rVV10 can be far narrower than a hybrid functional's, and we haven't tested it against measurement.", "With spin–orbit coupling a gap in r²SCAN+rVV10 is usually too narrow, so it needn't be nearer the real one than the gap without."], "caution": "Some of these results are doubtful; see the notes after them.", "structure": {"cell": {"a": 10.02, "b": 8.528, "c": 9.407, "beta": 95.13}, "sites": [["K", "2a", 0, 0, 0], ["Li", "4i", 0.497, 0, 0.8369], ["Pa", "2c", 0, 0, 0.5], ["Br", "4i", 0.2657, 0, 0.4996], ["Br", "4i", 0.3114, 0, -0.0156], ["Br", "8j", 0.0181, 0.2236, 0.7083]], "relaxed_in": "r²SCAN+rVV10", "starting_structure": "a calculated one from the Alexandria database"}, "values": {"electron_mass_mₑ": "over 50", "electron_masses_by_direction_mₑ": {"along a": "over 50", "along b": "over 50", "normal to the ab plane": "over 50"}, "electron_density_of_states_mass_mₑ": 28, "effective_density_of_conduction_states_at_300_K_per_cm3": 3.8e+21, "conduction_bottom_at": "zone-boundary point k = (1, 0, −0.5)", "distance_to_the_next_conduction_band_eV": 0.17, "hole_mass_mₑ": 3.6, "hole_masses_by_direction_mₑ": {"along b": 1.7, "along a": 4.1, "normal to the ab plane": "over 50"}, "hole_density_of_states_mass_mₑ": 5.0, "effective_density_of_valence_states_at_300_K_per_cm3": 2.8e+20, "valence_top_at": "zone-boundary point k = (1, 0, 0)", "distance_to_the_next_valence_band_eV": 0.38}, "ground_state": {"method": "r²SCAN+rVV10", "program": "dft", "energy_above_hull_meV_per_atom": 75, "magnetic_order": "none"}, "notes_on_the_results": {"notes": ["The conduction band comes within 0.02 eV of its bottom at the zone-boundary point k = (1, 0, 0) too.", "Electrons, whose edge lies at the zone-boundary point k = (1, 0, −0.5): 700 mₑ along a, 840 along b and over 100000 normal to the ab plane, with a harmonic mean of 1100. Their band comes within 0.02 eV of that edge at the zone-boundary point k = (1, 0, 0), where the gap counts as direct. Their density-of-states mass, with all bands and valleys, is 28.4 mₑ. At the edge's own wavevector, the next band lies 0.26 eV higher. Among the states within 0.1 eV of the edge, that vertical distance falls to about 0.17 eV.", "Holes, whose edge lies at the zone-boundary point k = (1, 0, 0): 1.71 mₑ along b, 4.14 along a and 800 normal to the ab plane, with a harmonic mean of 3.62. Their density-of-states mass, with all bands and valleys, is 5.01 mₑ. At the edge's own wavevector, the next band lies 0.48 eV lower. Among the states within 0.1 eV of the edge, that vertical distance falls to about 0.38 eV.", "The gap of these bands, 1.40 eV, is well under HSE06's with spin–orbit coupling, 2.39, so their edges may be other states than the real ones, or have other shapes.", "The remaining notes are on the crystal's structure and ground state.", "The crystal's relaxation moved far from the starting structure.", "The crystal's strongest bonds, judged by their lengths, formed layers before its relaxation, and now form a three-dimensional network."], "on_the_method": {"known_error": "We have no test on bands as narrow as its electrons' and holes', whose masses depend strongly on the functional, and whose real carriers often hop as small polarons."}}, "run_times": {"this_property": ["r²SCAN+rVV10 single point with band energies, 5 runs (12 atoms, 30 k-points): from 6 s (bands at 44 k-points) to 42 s (bands at 320 k-points) on 16 vCPUs (Intel Xeon), summing to 1.9 min.", "BoltzTraP2, band interpolation and Boltzmann transport (12 atoms, 7 bands, 393 irreducible k-points): 5 s on 4 vCPUs (AMD EPYC).", "Together these used 30 vCPU-minutes."]}}